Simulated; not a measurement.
{"material": "CoSn₂ on AlN(10-10)", "family": "contacts to nitride semiconductors", "design": {"semiconductor": "AlN", "face": "(10-10)", "contact": "CoSn2"}, "name": "CoSn₂ on AlN(10-10)", "semiconductor": "AlN", "semiconductor_face": "(10-10)", "contact": "CoSn2", "contact_structure": "relaxed from COD 1524261", "contact_space_group": "I4/mcm", "spin": "none, so any magnetic order is left out", "terminating_element": null, "segregated_element": null, "method": "Periodic cells of alternating semiconductor and contact, each with two interfaces and its own orientation of the contact, which takes the strain. The learned potential PET-MAD chose each cell's endings and arrangement. Our DFT code then relaxed all but the semiconductor's middle in r²SCAN (PAW, 480 eV). A barrier joins r²SCAN's Fermi level to the bulk's HSE06 band edges through the electrostatic potential in that middle, with spin–orbit coupling in the valence edge. It and the interface energy are means of the cell's two interfaces. The interface energy is against the bulk semiconductor and the strained contact, whose strain energy is the learned potential's, at the chemical potentials given, which are in the middle of any range that is left free, and against the pure element for any added atoms. That with no reservoir has each cell at the potentials that favour it least, of those that the two crystals allow. A relaxation has settled once its forces are under 0.12 eV/Å and the next step promises under 0.03 eV, or once they are under 0.35 eV/Å and two steps have gained under 0.03 eV.", "check_against_measurements": {"summary": "This method failed its comparison with measurements on such contacts. Against published electron barriers of 13 contacts on GaN and AlN, it was 1.16 eV off (root mean square), though studies of n-type and p-type layers differ by more than that among themselves. Within one study, the difference between two contacts was 1.00 eV off, which is worse than the 0.42 eV of predicting none. AlGaN₂, BN, most compounds and interface energies are unchecked. That comparison came before the search was made to favour stoichiometric faces, and a rerun of most of its cases was still worse than predicting none. The calculated gaps of GaN and AlN are 3.15 and 5.61 eV, against a measured 3.43 (Liu et al., MRS Proceedings) and 6.02 (Physical Review B 82, 075208, 2010). So these values are this method's, and aren't known to be a real contact's.", "properties": {}}, "notes": ["every interface is clean and at 0 K; the search lets the outer 3 to 4 Å of each crystal mix, which for a reactive metal can take up most or all of the contact, as that may be only 11 Å thick", "the search is short and can miss the lowest arrangement, and the barriers have no image lowering or band bending", "the k-mesh is shifted to leave out the zone's centre, so states at a band's very edge aren't sampled; a negative barrier means that the Fermi level lies in the band, and its size is rough", "VASP supplied the band edges' small steps from the k-mesh to the true extrema, and the spin–orbit shift", "in choosing the cells, any more or less N than a stoichiometric face has was priced at whichever end of the semiconductor's range of chemical potentials favours it least"], "electron_barrier_eV": 3.06, "hole_barrier_eV": 2.54, "hse06_band_gap_eV": 5.61, "interface_energy_J_per_m2": 2.03, "interface_energy_with_no_reservoir_J_per_m2": 2.03, "values_are": "means over the cells", "cells_without_a_result": 0, "barrier_standard_error_eV": 0.19, "barrier_standard_error_is": "from the 0.27 eV by which such a contact's cells usually scatter", "chemical_potentials_against_the_elements_eV": {"Al": -1.63, "N": -1.63, "Co": 0.03, "Sn": 0.03}, "cells": [{"contact_face": "(110)", "contact_strains_percent": [1.2, -5.6], "area_angstrom2": 46.3, "formula": "Al54Co16N54Sn28", "electron_barrier_eV": 3.03, "hole_barrier_eV": 2.58, "interface_energy_J_per_m2": 2.03, "k_mesh": [6, 4, 1], "largest_force_eV_per_angstrom": 0.094, "relaxation_settled": true, "thickest_mixed_layer_angstrom": 0.0, "contact_atoms": 44, "contact_atoms_over_3.6_angstrom_from_the_semiconductors": 30, "structure_from_the_learned_potential": {"lattice_angstrom": [[0.0, 4.974, 0.0], [-9.318, 0.0, 0.0], [-3.111, 0.001, 41.093]], "species": ["Sn", "Sn", "Sn", "Sn", "Sn", "Co", "Sn", "Co", "Co", "Co", "Sn", "Sn", "Al", "Al", "N", "Al", "N", "N", "N", "N", "N", "Al", "Al", "Al", "Al", "N", "Al", "Al", "N", "N", "N", "N", "N", "Al", "Al", "Al", "Al", "N", "Al", "N", "Al", "N", "Al", "N", "Al", "N", "Al", "N", "Al", "N", "Al", "N", "Al", "N", "Al", "N", "Al", "N", "Al", "N", "Al", "N", "Al", "N", "Al", "N", "Al", "N", "Al", "N", "Al", "N", "Al", "N", "Al", "N", "Al", "N", "Al", "N", "Al", "N", "Al", "N", "Al", "N", "Al", "N", "Al", "N", "Al", "N", "Al", "N", "Al", "N", "Al", "Al", "Al", "N", "N", "N", "N", "N", "Al", "Al", "N", "Al", "Al", "Al", "Al", "N", "N", "N", "N", "N", "Al", "N", "Al", "Al", "Sn", "Sn", "Co", "Co", "Co", "Sn", "Co", "Sn", "Sn", "Sn", "Sn", "Sn", "Sn", "Sn", "Co", "Co", "Co", "Co", "Sn", "Sn", "Sn", "Sn", "Sn", "Sn", "Sn", "Sn", "Co", "Co", "Co", "Co", "Sn", "Sn"], "cartesian_positions_angstrom": [[-0.024, 1.426, -16.129], [-6.223, 1.416, -16.158], [-4.688, 3.863, -16.016], [-1.721, 3.872, -15.965], [-7.789, 4.035, -14.514], [-7.79, 1.513, -14.13], [-3.149, 1.021, -13.956], [-0.739, 0.132, -13.905], [-5.534, 0.126, -13.872], [-3.069, 3.502, -13.282], [-0.597, 2.591, -13.088], [-5.646, 2.602, -13.096], [-0.04, 4.979, -11.28], [-6.18, 4.981, -11.285], [-3.106, 3.093, -11.195], [-3.107, 4.926, -11.118], [-0.039, 3.106, -11.097], [-6.178, 3.104, -11.096], [-7.769, 0.593, -10.42], [-1.562, 0.614, -10.32], [-4.654, 0.613, -10.322], [-7.767, 2.482, -10.331], [-1.59, 2.498, -10.258], [-4.624, 2.496, -10.263], [-7.766, 4.978, -8.561], [-7.766, 3.079, -8.54], [-1.55, 4.982, -8.498], [-4.664, 4.982, -8.5], [-1.567, 3.089, -8.49], [-4.646, 3.088, -8.493], [-9.307, 0.6, -7.643], [-6.225, 0.6, -7.644], [-3.108, 0.601, -7.621], [-6.219, 2.5, -7.622], [-9.311, 2.5, -7.62], [-3.107, 2.498, -7.587], [-6.215, 0.014, -5.831], [-6.213, 3.088, -5.835], [-3.106, 0.012, -5.817], [-3.106, 3.091, -5.815], [0.004, 0.014, -5.83], [0.001, 3.088, -5.834], [-7.765, 2.501, -4.931], [-7.765, 0.602, -4.931], [-4.659, 2.501, -4.931], [-4.659, 0.602, -4.931], [-1.553, 2.501, -4.931], [-1.553, 0.602, -4.931], [-4.659, 0.014, -3.138], [-4.659, 3.089, -3.138], [-1.553, 0.014, -3.138], [-1.553, 3.089, -3.138], [-7.765, 0.014, -3.138], [-7.765, 3.089, -3.138], [-6.212, 2.501, -2.242], [-6.212, 0.602, -2.242], [-3.106, 2.501, -2.242], [-3.106, 0.602, -2.242], [0.0, 2.501, -2.242], [0.0, 0.602, -2.242], [-3.106, 0.014, -0.448], [-3.106, 3.089, -0.448], [0.0, 0.014, -0.448], [0.0, 3.089, -0.448], [-6.212, 0.014, -0.448], [-6.212, 3.089, -0.448], [-4.659, 2.501, 0.448], [-4.659, 0.602, 0.448], [-1.553, 2.501, 0.448], [-1.553, 0.602, 0.448], [-7.765, 2.501, 0.448], [-7.765, 0.602, 0.448], [-1.553, 0.014, 2.242], [-1.553, 3.089, 2.242], [-7.765, 0.014, 2.242], [-7.765, 3.089, 2.242], [-4.659, 0.014, 2.242], [-4.659, 3.089, 2.242], [-3.106, 2.501, 3.138], [-3.106, 0.602, 3.138], [0.0, 2.501, 3.138], [0.0, 0.602, 3.138], [-6.212, 2.501, 3.138], [-6.212, 0.602, 3.138], [0.0, 0.014, 4.931], [0.0, 3.089, 4.931], [-6.212, 0.014, 4.931], [-6.212, 3.089, 4.931], [-3.106, 0.014, 4.931], [-3.106, 3.089, 4.931], [-1.553, 2.5, 5.817], [-1.553, 0.605, 5.815], [-7.761, 2.502, 5.83], [-7.764, 0.603, 5.834], [-4.662, 2.502, 5.831], [-4.66, 0.602, 5.835], [-1.552, 4.987, 7.587], [-7.756, 4.989, 7.62], [-4.664, 4.989, 7.621], [-1.552, 3.09, 7.621], [-4.669, 3.088, 7.644], [-7.752, 3.089, 7.643], [-3.091, 0.604, 8.493], [-0.012, 0.605, 8.489], [-3.108, 2.498, 8.501], [-9.312, 2.498, 8.499], [-6.211, 0.595, 8.539], [-6.21, 2.494, 8.561], [-0.034, 4.988, 10.258], [-3.067, 4.987, 10.264], [-6.211, 4.972, 10.33], [-3.096, 3.103, 10.323], [-0.005, 3.104, 10.321], [-6.212, 3.083, 10.419], [-4.622, 0.622, 11.095], [-7.8, 0.625, 11.095], [-1.55, 2.444, 11.122], [-1.55, 0.61, 11.195], [-4.623, 2.499, 11.286], [-7.8, 2.498, 11.282], [-4.091, 0.12, 13.095], [-8.359, 0.109, 13.086], [-1.513, 1.014, 13.289], [-3.981, 2.614, 13.872], [-8.504, 2.621, 13.902], [-1.597, 3.508, 13.959], [-6.238, 3.997, 14.122], [-6.237, 1.546, 14.519], [-0.169, 1.383, 15.964], [-3.137, 1.373, 16.016], [-4.673, 3.901, 16.155], [-7.79, 3.911, 16.125], [-1.643, 3.886, 17.436], [-6.253, 1.429, 17.535], [-1.617, 1.423, 18.198], [-6.284, 3.909, 18.353], [-3.959, 2.666, 18.408], [-8.616, 0.182, 18.25], [-3.94, 0.184, 19.091], [-8.622, 2.661, 19.019], [-2.404, 2.689, 20.533], [-7.062, 0.202, 20.555], [-0.837, 0.163, 20.479], [-5.497, 2.65, 20.612], [-8.599, 2.674, 22.002], [-3.963, 0.177, 22.074], [-8.619, 0.182, 22.679], [-3.962, 2.671, 22.837], [-1.628, 1.424, 22.734], [-6.279, 3.911, 22.891], [-1.599, 3.918, 23.558], [-6.306, 1.401, 23.655]]}, "structure_relaxed_in_r2scan": {"lattice_angstrom": [[0.0, 4.974, 0.0], [-9.318, 0.0, 0.0], [-3.098, 0.015, 41.091]], "species": ["Sn", "Sn", "Sn", "Sn", "Sn", "Co", "Sn", "Co", "Co", "Co", "Sn", "Sn", "Al", "Al", "N", "Al", "N", "N", "N", "N", "N", "Al", "Al", "Al", "Al", "N", "Al", "Al", "N", "N", "N", "N", "N", "Al", "Al", "Al", "Al", "N", "Al", "N", "Al", "N", "Al", "N", "Al", "N", "Al", "N", "Al", "N", "Al", "N", "Al", "N", "Al", "N", "Al", "N", "Al", "N", "Al", "N", "Al", "N", "Al", "N", "Al", "N", "Al", "N", "Al", "N", "Al", "N", "Al", "N", "Al", "N", "Al", "N", "Al", "N", "Al", "N", "Al", "N", "Al", "N", "Al", "N", "Al", "N", "Al", "N", "Al", "N", "Al", "Al", "Al", "N", "N", "N", "N", "N", "Al", "Al", "N", "Al", "Al", "Al", "Al", "N", "N", "N", "N", "N", "Al", "N", "Al", "Al", "Sn", "Sn", "Co", "Co", "Co", "Sn", "Co", "Sn", "Sn", "Sn", "Sn", "Sn", "Sn", "Sn", "Co", "Co", "Co", "Co", "Sn", "Sn", "Sn", "Sn", "Sn", "Sn", "Sn", "Sn", "Co", "Co", "Co", "Co", "Sn", "Sn"], "cartesian_positions_angstrom": [[-0.016, 1.392, -16.092], [-6.238, 1.412, -16.156], [-4.736, 3.874, -16.033], [-1.764, 3.857, -15.894], [-7.797, 4.001, -14.529], [-7.78, 1.489, -14.06], [-3.158, 1.039, -14.031], [-0.706, 0.149, -13.849], [-5.575, 0.156, -13.858], [-3.063, 3.515, -13.28], [-0.608, 2.611, -13.078], [-5.621, 2.636, -13.099], [-0.045, 4.99, -11.294], [-6.172, 4.995, -11.301], [-3.103, 3.119, -11.17], [-3.104, 4.954, -11.162], [-0.034, 3.116, -11.076], [-6.174, 3.117, -11.083], [-7.767, 0.598, -10.413], [-1.562, 0.626, -10.312], [-4.65, 0.625, -10.317], [-7.762, 2.487, -10.338], [-1.591, 2.511, -10.256], [-4.62, 2.511, -10.264], [-7.765, 4.982, -8.579], [-7.764, 3.084, -8.531], [-1.552, 4.99, -8.515], [-4.66, 4.99, -8.519], [-1.565, 3.097, -8.475], [-4.645, 3.096, -8.48], [-9.306, 0.602, -7.641], [-6.223, 0.602, -7.643], [-3.106, 0.606, -7.616], [-6.218, 2.503, -7.628], [-9.31, 2.503, -7.626], [-3.106, 2.503, -7.59], [-6.216, 0.015, -5.84], [-6.213, 3.088, -5.829], [-3.106, 0.014, -5.825], [-3.106, 3.092, -5.808], [0.004, 0.015, -5.839], [0.002, 3.088, -5.829], [-7.765, 2.501, -4.931], [-7.765, 0.602, -4.931], [-4.659, 2.501, -4.931], [-4.659, 0.602, -4.931], [-1.553, 2.501, -4.931], [-1.553, 0.602, -4.931], [-4.659, 0.014, -3.138], [-4.659, 3.089, -3.138], [-1.553, 0.014, -3.138], [-1.553, 3.089, -3.138], [-7.765, 0.014, -3.138], [-7.765, 3.089, -3.138], [-6.212, 2.501, -2.242], [-6.212, 0.602, -2.242], [-3.106, 2.501, -2.242], [-3.106, 0.602, -2.242], [0.0, 2.501, -2.242], [0.0, 0.602, -2.242], [-3.106, 0.014, -0.448], [-3.106, 3.089, -0.448], [0.0, 0.014, -0.448], [0.0, 3.089, -0.448], [-6.212, 0.014, -0.448], [-6.212, 3.089, -0.448], [-4.659, 2.501, 0.448], [-4.659, 0.602, 0.448], [-1.553, 2.501, 0.448], [-1.553, 0.602, 0.448], [-7.765, 2.501, 0.448], [-7.765, 0.602, 0.448], [-1.553, 0.014, 2.242], [-1.553, 3.089, 2.242], [-7.765, 0.014, 2.242], [-7.765, 3.089, 2.242], [-4.659, 0.014, 2.242], [-4.659, 3.089, 2.242], [-3.106, 2.501, 3.138], [-3.106, 0.602, 3.138], [0.0, 2.501, 3.138], [0.0, 0.602, 3.138], [-6.212, 2.501, 3.138], [-6.212, 0.602, 3.138], [0.0, 0.014, 4.931], [0.0, 3.089, 4.931], [-6.212, 0.014, 4.931], [-6.212, 3.089, 4.931], [-3.106, 0.014, 4.931], [-3.106, 3.089, 4.931], [-1.553, 2.5, 5.825], [-1.553, 0.605, 5.808], [-7.761, 2.502, 5.84], [-7.763, 0.601, 5.829], [-4.662, 2.502, 5.84], [-4.66, 0.601, 5.83], [-1.553, 4.988, 7.59], [-7.756, 4.99, 7.626], [-4.664, 4.99, 7.627], [-1.553, 3.092, 7.617], [-4.67, 3.088, 7.644], [-7.752, 3.088, 7.642], [-3.091, 0.608, 8.481], [-0.012, 0.609, 8.476], [-3.106, 2.502, 8.519], [-9.316, 2.502, 8.515], [-6.21, 0.596, 8.532], [-6.211, 2.495, 8.579], [-0.038, 4.997, 10.257], [-3.066, 4.996, 10.264], [-6.208, 4.974, 10.338], [-3.096, 3.111, 10.317], [-0.008, 3.111, 10.313], [-6.213, 3.085, 10.414], [-4.62, 0.63, 11.084], [-7.798, 0.628, 11.076], [-1.551, 2.466, 11.162], [-1.549, 0.63, 11.171], [-4.618, 2.508, 11.302], [-7.809, 2.503, 11.294], [-4.065, 0.153, 13.101], [-8.37, 0.128, 13.08], [-1.508, 1.033, 13.281], [-4.019, 2.647, 13.858], [-8.467, 2.64, 13.85], [-1.602, 3.53, 14.03], [-6.224, 3.982, 14.062], [-6.24, 1.52, 14.53], [-0.206, 1.379, 15.897], [-3.178, 1.396, 16.034], [-4.68, 3.907, 16.158], [-7.776, 3.888, 16.094], [-1.647, 3.855, 17.41], [-6.261, 1.4, 17.531], [-1.625, 1.392, 18.2], [-6.293, 3.884, 18.349], [-3.978, 2.64, 18.419], [-8.635, 0.176, 18.162], [-3.929, 0.16, 19.096], [-8.637, 2.65, 18.977], [-2.408, 2.665, 20.545], [-7.066, 0.179, 20.548], [-0.83, 0.143, 20.466], [-5.489, 2.63, 20.628], [-8.586, 2.649, 21.997], [-3.977, 0.165, 22.117], [-8.636, 0.156, 22.675], [-3.974, 2.666, 22.932], [-1.633, 1.4, 22.745], [-6.282, 3.883, 22.893], [-1.6, 3.891, 23.562], [-6.304, 1.373, 23.684]]}}, {"contact_face": "(112)", "contact_strains_percent": [4.4, -4.7], "area_angstrom2": 46.3, "formula": "Al54Co13N54Sn23", "electron_barrier_eV": 3.1, "hole_barrier_eV": 2.51, "interface_energy_J_per_m2": 2.03, "rough_electron_barriers_at_the_semiconductors_upper_and_lower_faces_from_the_field_in_its_middle_eV": [2.95, 3.25], "k_mesh": [6, 4, 1], "largest_force_eV_per_angstrom": 0.078, "relaxation_settled": true, "thickest_mixed_layer_angstrom": 0.0, "contact_atoms": 36, "contact_atoms_over_3.6_angstrom_from_the_semiconductors": 24, "structure_from_the_learned_potential": {"lattice_angstrom": [[0.0, 4.974, 0.0], [-9.318, 0.0, 0.0], [0.041, 1.218, 38.868]], "species": ["Sn", "Co", "Co", "Sn", "Sn", "Sn", "Sn", "Co", "Co", "Co", "Sn", "Sn", "Al", "Al", "N", "Al", "N", "N", "N", "Al", "N", "N", "Al", "Al", "Al", "N", "Al", "Al", "N", "N", "N", "N", "N", "Al", "Al", "Al", "Al", "N", "Al", "N", "Al", "N", "Al", "N", "Al", "N", "Al", "N", "Al", "N", "Al", "N", "Al", "N", "Al", "N", "Al", "N", "Al", "N", "Al", "N", "Al", "N", "Al", "N", "Al", "N", "Al", "N", "Al", "N", "Al", "N", "Al", "N", "Al", "N", "Al", "N", "Al", "N", "Al", "N", "Al", "N", "Al", "N", "Al", "N", "Al", "N", "Al", "N", "Al", "N", "Al", "Al", "Al", "N", "N", "N", "N", "N", "Al", "Al", "N", "Al", "Al", "Al", "N", "N", "Al", "N", "Al", "N", "N", "N", "Al", "Al", "Sn", "Sn", "Sn", "Co", "Co", "Sn", "Sn", "Co", "Co", "Sn", "Sn", "Sn", "Sn", "Co", "Co", "Sn", "Sn", "Sn", "Sn", "Co", "Co", "Sn", "Sn", "Sn"], "cartesian_positions_angstrom": [[-1.605, 2.724, -16.441], [-3.936, 1.441, -15.971], [-8.626, 1.441, -15.974], [-7.785, 3.934, -15.798], [-4.706, 3.928, -15.786], [-1.543, 0.195, -14.583], [-6.2, 1.19, -13.897], [-3.846, 0.22, -13.71], [-8.555, 0.227, -13.697], [-6.208, 3.656, -13.248], [-3.61, 2.704, -13.173], [-8.796, 2.707, -13.171], [-3.16, 4.985, -11.279], [-9.268, 4.986, -11.277], [-6.213, 3.106, -11.218], [-6.215, 4.947, -11.106], [-9.299, 3.096, -11.114], [-3.127, 3.095, -11.111], [-1.555, 0.59, -10.418], [-1.554, 2.479, -10.328], [-4.672, 0.617, -10.297], [-7.756, 0.617, -10.295], [-4.688, 2.498, -10.284], [-7.738, 2.498, -10.283], [-1.554, 4.98, -8.564], [-1.553, 3.08, -8.538], [-4.657, 4.984, -8.494], [-7.769, 4.984, -8.492], [-4.672, 3.089, -8.503], [-7.754, 3.089, -8.502], [-3.094, 0.6, -7.64], [-0.014, 0.6, -7.64], [-6.213, 0.602, -7.612], [-3.102, 2.5, -7.624], [-0.006, 2.5, -7.624], [-6.212, 2.499, -7.596], [-6.212, 0.013, -5.816], [-6.212, 3.09, -5.817], [-3.101, 0.015, -5.831], [-3.106, 3.088, -5.834], [-0.004, 0.015, -5.831], [-0.0, 3.088, -5.834], [-7.765, 2.501, -4.931], [-7.765, 0.602, -4.931], [-4.659, 2.501, -4.931], [-4.659, 0.602, -4.931], [-1.553, 2.501, -4.931], [-1.553, 0.602, -4.931], [-4.659, 0.014, -3.138], [-4.659, 3.089, -3.138], [-1.553, 0.014, -3.138], [-1.553, 3.089, -3.138], [-7.765, 0.014, -3.138], [-7.765, 3.089, -3.138], [-6.212, 2.501, -2.242], [-6.212, 0.602, -2.242], [-3.106, 2.501, -2.242], [-3.106, 0.602, -2.242], [0.0, 2.501, -2.242], [0.0, 0.602, -2.242], [-3.106, 0.014, -0.448], [-3.106, 3.089, -0.448], [0.0, 0.014, -0.448], [0.0, 3.089, -0.448], [-6.212, 0.014, -0.448], [-6.212, 3.089, -0.448], [-4.659, 2.501, 0.448], [-4.659, 0.602, 0.448], [-1.553, 2.501, 0.448], [-1.553, 0.602, 0.448], [-7.765, 2.501, 0.448], [-7.765, 0.602, 0.448], [-1.553, 0.014, 2.242], [-1.553, 3.089, 2.242], [-7.765, 0.014, 2.242], [-7.765, 3.089, 2.242], [-4.659, 0.014, 2.242], [-4.659, 3.089, 2.242], [-3.106, 2.501, 3.138], [-3.106, 0.602, 3.138], [0.0, 2.501, 3.138], [0.0, 0.602, 3.138], [-6.212, 2.501, 3.138], [-6.212, 0.602, 3.138], [0.0, 0.014, 4.931], [0.0, 3.089, 4.931], [-6.212, 0.014, 4.931], [-6.212, 3.089, 4.931], [-3.106, 0.014, 4.931], [-3.106, 3.089, 4.931], [-1.553, 2.498, 5.813], [-1.553, 0.602, 5.822], [-7.758, 2.503, 5.829], [-7.764, 0.603, 5.834], [-4.665, 2.503, 5.83], [-4.661, 0.603, 5.834], [-1.552, 4.981, 7.601], [-7.752, 4.992, 7.62], [-4.67, 4.992, 7.621], [-1.551, 3.084, 7.612], [-4.676, 3.092, 7.641], [-7.745, 3.092, 7.641], [-3.102, 0.598, 8.502], [-9.321, 0.598, 8.502], [-3.112, 2.491, 8.48], [-9.308, 2.491, 8.481], [-6.211, 0.606, 8.545], [-6.21, 2.507, 8.578], [-3.116, 4.973, 10.279], [-9.305, 4.973, 10.279], [-3.092, 3.085, 10.289], [-0.01, 3.085, 10.29], [-6.211, 5.011, 10.344], [-6.21, 3.117, 10.449], [-1.552, 2.392, 11.074], [-1.552, 0.55, 11.172], [-4.639, 0.656, 11.145], [-7.784, 0.655, 11.145], [-4.595, 2.54, 11.293], [-7.825, 2.54, 11.296], [-1.552, 4.337, 13.088], [-7.788, 0.438, 13.328], [-4.625, 0.44, 13.329], [-3.807, 2.965, 13.828], [-8.6, 2.966, 13.832], [-1.545, 1.73, 14.586], [-6.205, 2.947, 14.925], [-3.833, 1.75, 16.176], [-8.592, 1.749, 16.179], [-9.27, 4.236, 16.085], [-3.15, 4.236, 16.085], [-6.212, 0.458, 16.74], [-1.555, 1.668, 17.636], [-8.536, 0.383, 18.416], [-3.893, 0.387, 18.412], [-4.686, 2.875, 18.395], [-7.736, 2.872, 18.396], [-1.551, 4.093, 19.265], [-6.21, 0.316, 19.912], [-3.9, 4.044, 20.703], [-8.496, 4.041, 20.703], [-0.02, 1.539, 20.726], [-3.092, 1.543, 20.728], [-6.218, 2.718, 21.627]]}, "structure_relaxed_in_r2scan": {"lattice_angstrom": [[0.0, 4.974, 0.0], [-9.318, 0.0, 0.0], [0.054, 1.191, 38.827]], "species": ["Sn", "Co", "Co", "Sn", "Sn", "Sn", "Sn", "Co", "Co", "Co", "Sn", "Sn", "Al", "Al", "N", "Al", "N", "N", "N", "Al", "N", "N", "Al", "Al", "Al", "N", "Al", "Al", "N", "N", "N", "N", "N", "Al", "Al", "Al", "Al", "N", "Al", "N", "Al", "N", "Al", "N", "Al", "N", "Al", "N", "Al", "N", "Al", "N", "Al", "N", "Al", "N", "Al", "N", "Al", "N", "Al", "N", "Al", "N", "Al", "N", "Al", "N", "Al", "N", "Al", "N", "Al", "N", "Al", "N", "Al", "N", "Al", "N", "Al", "N", "Al", "N", "Al", "N", "Al", "N", "Al", "N", "Al", "N", "Al", "N", "Al", "N", "Al", "Al", "Al", "N", "N", "N", "N", "N", "Al", "Al", "N", "Al", "Al", "Al", "N", "N", "Al", "N", "Al", "N", "N", "N", "Al", "Al", "Sn", "Sn", "Sn", "Co", "Co", "Sn", "Sn", "Co", "Co", "Sn", "Sn", "Sn", "Sn", "Co", "Co", "Sn", "Sn", "Sn", "Sn", "Co", "Co", "Sn", "Sn", "Sn"], "cartesian_positions_angstrom": [[-1.641, 2.762, -16.45], [-3.962, 1.472, -15.88], [-8.68, 1.488, -15.895], [-7.785, 3.948, -15.847], [-4.767, 3.932, -15.816], [-1.56, 0.203, -14.634], [-6.211, 1.179, -13.862], [-3.855, 0.246, -13.747], [-8.569, 0.255, -13.75], [-6.2, 3.643, -13.158], [-3.642, 2.74, -13.186], [-8.768, 2.747, -13.192], [-3.159, 4.992, -11.299], [-9.259, 4.994, -11.304], [-6.208, 3.125, -11.161], [-6.208, 4.967, -11.099], [-9.293, 3.102, -11.118], [-3.124, 3.102, -11.114], [-1.55, 0.593, -10.428], [-1.549, 2.482, -10.347], [-4.657, 0.626, -10.283], [-7.76, 0.626, -10.286], [-4.678, 2.507, -10.277], [-7.741, 2.507, -10.28], [-1.551, 4.982, -8.588], [-1.551, 3.082, -8.54], [-4.652, 4.988, -8.5], [-7.768, 4.989, -8.502], [-4.666, 3.096, -8.486], [-7.755, 3.095, -8.488], [-3.087, 0.601, -7.638], [-0.016, 0.602, -7.638], [-6.211, 0.605, -7.608], [-3.096, 2.502, -7.63], [-0.007, 2.502, -7.63], [-6.211, 2.502, -7.599], [-6.212, 0.013, -5.822], [-6.212, 3.091, -5.812], [-3.1, 0.014, -5.839], [-3.104, 3.088, -5.83], [-0.006, 0.015, -5.839], [-0.002, 3.088, -5.83], [-7.765, 2.501, -4.931], [-7.765, 0.602, -4.931], [-4.659, 2.501, -4.931], [-4.659, 0.602, -4.931], [-1.553, 2.501, -4.931], [-1.553, 0.602, -4.931], [-4.659, 0.014, -3.138], [-4.659, 3.089, -3.138], [-1.553, 0.014, -3.138], [-1.553, 3.089, -3.138], [-7.765, 0.014, -3.138], [-7.765, 3.089, -3.138], [-6.212, 2.501, -2.242], [-6.212, 0.602, -2.242], [-3.106, 2.501, -2.242], [-3.106, 0.602, -2.242], [0.0, 2.501, -2.242], [0.0, 0.602, -2.242], [-3.106, 0.014, -0.448], [-3.106, 3.089, -0.448], [0.0, 0.014, -0.448], [0.0, 3.089, -0.448], [-6.212, 0.014, -0.448], [-6.212, 3.089, -0.448], [-4.659, 2.501, 0.448], [-4.659, 0.602, 0.448], [-1.553, 2.501, 0.448], [-1.553, 0.602, 0.448], [-7.765, 2.501, 0.448], [-7.765, 0.602, 0.448], [-1.553, 0.014, 2.242], [-1.553, 3.089, 2.242], [-7.765, 0.014, 2.242], [-7.765, 3.089, 2.242], [-4.659, 0.014, 2.242], [-4.659, 3.089, 2.242], [-3.106, 2.501, 3.138], [-3.106, 0.602, 3.138], [0.0, 2.501, 3.138], [0.0, 0.602, 3.138], [-6.212, 2.501, 3.138], [-6.212, 0.602, 3.138], [0.0, 0.014, 4.931], [0.0, 3.089, 4.931], [-6.212, 0.014, 4.931], [-6.212, 3.089, 4.931], [-3.106, 0.014, 4.931], [-3.106, 3.089, 4.931], [-1.553, 2.498, 5.82], [-1.553, 0.601, 5.82], [-7.758, 2.502, 5.838], [-7.763, 0.602, 5.832], [-4.665, 2.502, 5.837], [-4.661, 0.602, 5.831], [-1.553, 4.982, 7.61], [-7.753, 4.992, 7.628], [-4.67, 4.992, 7.628], [-1.553, 3.084, 7.61], [-4.677, 3.091, 7.64], [-7.746, 3.091, 7.64], [-3.105, 0.6, 8.498], [-9.319, 0.6, 8.498], [-3.114, 2.493, 8.494], [-9.309, 2.493, 8.494], [-6.212, 0.609, 8.541], [-6.212, 2.509, 8.595], [-3.119, 4.979, 10.289], [-9.304, 4.979, 10.29], [-3.094, 3.089, 10.282], [-0.012, 3.089, 10.283], [-6.212, 5.015, 10.355], [-6.212, 3.122, 10.439], [-1.553, 2.403, 11.1], [-1.553, 0.558, 11.157], [-4.644, 0.663, 11.144], [-7.779, 0.663, 11.144], [-4.595, 2.545, 11.306], [-7.828, 2.545, 11.306], [-1.552, 4.342, 13.097], [-7.808, 0.448, 13.35], [-4.611, 0.45, 13.35], [-3.792, 2.976, 13.811], [-8.63, 2.976, 13.812], [-1.55, 1.74, 14.594], [-6.209, 2.94, 14.831], [-3.863, 1.727, 16.107], [-8.528, 1.725, 16.099], [-9.264, 4.222, 16.08], [-3.154, 4.222, 16.08], [-6.203, 0.445, 16.678], [-1.558, 1.657, 17.623], [-8.593, 0.374, 18.385], [-3.885, 0.374, 18.383], [-4.698, 2.854, 18.358], [-7.724, 2.852, 18.351], [-1.555, 4.076, 19.236], [-6.206, 0.316, 19.86], [-3.9, 4.039, 20.663], [-8.452, 4.039, 20.644], [-0.012, 1.551, 20.703], [-3.11, 1.547, 20.719], [-6.228, 2.72, 21.591]]}}], "run_times": ["structure search with the learned potential PET-MAD, 2 runs (144 to 152 atoms): 586 to 664 s each on 16 vCPUs (AMD EPYC).", "r²SCAN relaxation in our DFT code, 2 runs (144 to 152 atoms): 467 to 513 s each on 16 vCPUs (Intel Xeon).", "r²SCAN single point in our DFT code (152 atoms): 1,515 s on 16 vCPUs (Intel Xeon).", "r²SCAN single point in our DFT code (144 atoms): 167 s on 16 vCPUs (Intel Xeon)."]}